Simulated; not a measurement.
{"formula": "GdRh3B2", "space_group": "P6/mmm", "property": "electric field gradients and quadrupole couplings", "method": {"name": "r²SCAN", "program": "dft", "known_error": "In our tests on 74 crystals, none a known magnet or with a U, 83 quadrupole couplings lay typically 10% from the measured ones, but small ones can be far off, and in four salts with nearly degenerate d orbitals Fe's Mössbauer splittings were mostly 1.6 to 3 times too large."}, "notes": ["The gradients are for atoms at rest. Vzz is the tensor's principal value of largest size. A coupling is the size of eQVzz/h, for the isotope's tabulated quadrupole moment Q (Stone, IAEA, INDC(NDS)-0833, 2021).", "Spin–orbit coupling is left out, which can move the gradients at and beside Gd. In our tests it moved some heavy elements' by next to nothing, and Bi's in Bi₂Se₃ by over half.", "The gradient at Gd is less sure than the known error says: in our tests on three metals, Gd's was 0.4 to 1.6 times the measured one.", "The gradients are those of the magnetic state, whose order, uneven filling of the orbitals or slight distortion can give a site a gradient or an asymmetry that the structure's symmetry forbids. Where it makes a site's atoms differ, the largest is given. An NQR line leaves out the hyperfine field of that order, which would split it.", "The remaining notes are on the crystal's structure and ground state.", "r²SCAN can choose the wrong magnetic order in a metal."], "caution": "Some of these results are doubtful; see the notes after them.", "values": {"sites": {"Gd": {"Vzz_1e21_V_per_m2": 24.0, "asymmetry": 0.0, "isotope": "155Gd", "quadrupole_coupling_size_MHz": 738, "highest_NQR_line_MHz": 369}, "Rh": {"Vzz_1e21_V_per_m2": 4.63, "asymmetry": 0.71}, "B": {"Vzz_1e21_V_per_m2": -0.21, "asymmetry": 0.0, "Vzz_axis": "along c", "isotope": "11B", "quadrupole_coupling_size_MHz": 0.21, "highest_NQR_line_MHz": 0.105}}}, "structure": {"cell": {"a": 5.461, "c": 3.055}, "sites": [["Gd", "1a", 0, 0, 0], ["Rh", "3g", 0.5, 0, 0.5], ["B", "2c", "1/3", "2/3", 0]], "relaxed_in": "r²SCAN", "starting_structure": "a measured one from the Crystallography Open Database"}, "ground_state": {"method": "r²SCAN", "program": "dft", "energy_above_hull_meV_per_atom": 2, "magnetic_order": "ferromagnetic"}, "notes_on_the_results": {"notes": ["By Löwdin's projections, B's p orbital along the axis of Vzz holds 0.84 electrons, and the two across it 0.84 each on average. These counts move charge from anions to cations, so they compare only between sites with like neighbours, and to about 0.03 electron. In our tests an imbalance of under 0.2 electron followed the gradient poorly.", "At Gd and Rh, a coarser mesh of k-points may change the gradient by up to a quarter, or by 0.04 × 10²¹ V/m² where it is small."]}, "run_times": {"this_property": ["r²SCAN single point with electric field gradients, 2 runs (6 atoms, spin-polarised): 28 s (3,024 k-points) and 61 s (6,075 k-points) on 16 vCPUs (AMD EPYC).", "r²SCAN single point (6 atoms, 1,600 k-points, spin-polarised): 2.3 min on 4 vCPUs (AMD EPYC).", "Together these used 33 vCPU-minutes."]}}